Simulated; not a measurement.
{"formula": "Sc5Ta", "space_group": "Amm2", "property": "Bader charges", "method": {"name": "r²SCAN, with Bader's analysis of the density", "program": "our DFT code", "known_error": "In our tests on over 100 crystals, our DFT code's and VASP's mean charges of an element differed by 0.01 e in the median, and by about 0.3 e at most, in perchlorates, where our DFT code's match a calculation with all the electrons."}, "notes": ["A Bader charge is not an oxidation state: in a salt it's usually smaller, and in an alloy it also counts how the atoms share the space.", "Our own script averages the atoms' charges, and gives any maximum of the density on a bond between two like atoms of a non-metal or metalloid to those atoms.", "Electrons between the atoms, as in an electride, count as an atom's unless the density has a maximum there.", "The values leave out spin–orbit coupling."], "caution": "Some of these results are doubtful; see the notes after them.", "structure": {"cell": {"a": 5.128, "b": 3.165, "c": 17.05}, "sites": [["Sc", "2a", 0, 0, 0], ["Sc", "2a", 0, 0, 0.3283], ["Sc", "2a", 0, 0, 0.6571], ["Sc", "2b", 0.5, 0, 0.2145], ["Sc", "2b", 0.5, 0, 0.8986], ["Ta", "2b", 0.5, 0, 0.5554]], "relaxed_in": "r²SCAN", "starting_structure": "a calculated one from the Alexandria database"}, "values": {"mean_charges_e": {"Sc": null, "Ta": -2.79}, "mean_basin_volumes_Å3": {"Sc": 18.1, "Ta": 41.7}, "electrons_outside_the_atoms_per_formula_unit": null}, "ground_state": {"method": "r²SCAN", "program": "our DFT code", "energy_above_hull_meV_per_atom": 108, "magnetic_order": "ferromagnetic", "kind_of_order_is_decided_in_this_method": false}, "notes_on_the_results": {"notes": ["The density has maxima away from the nuclei, whose 0.81 electrons per formula unit belong to no atom.", "Some are so faint that a small change of the density could remove them. Sc has +0.72 e with them and about +0.56 without, so its charge is not settled.", "The basins leave out 5% of the cell, where the density is under 0.001 electrons per bohr³ or belongs to no atom.", "The remaining notes are on the crystal's structure and ground state.", "The magnetic order is undecided, since the lowest states are too close to rank with confidence. DFT often gives a metal weak moments that the real one lacks, so this one's may not be real."]}, "run_times": {"this_property": ["Our DFT code, r²SCAN single point with Bader charges (6 atoms, 864 k-points, spin-polarised): 51 s on 16 vCPUs (AMD EPYC)."]}}